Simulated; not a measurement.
{"formula": "C5H4O2N4", "space_group": "P-1", "property": "band gap", "method": {"name": "HSE06, without phonons or spin–orbit coupling, but for the values that name the coupling", "program": "dft", "known_error": "In our tests on crystals of molecules or rare-gas atoms, HSE06's gap was 2 to 4.6 eV narrower than our G₀W₀'s and 3.8 narrower than one measured band gap, though 0.3 above one edge of absorption."}, "notes": ["HSE06's band edges were sought on its k-mesh, at points where the ground state's bands lie at or near their edges, and where its own levels pointed to a narrower gap. So a place that symmetry doesn't fix is usually taken from those bands, and is only rough.", "Coordinates of k are in the reciprocal axes of the conventional cell."], "caution": "The crystal's structure or ground state is in some doubt; see the notes after the results.", "values": {"band_gap_eV": 4.19, "gap_type": "indirect, but nearly direct", "valence_top_at": "zone-boundary point k = (0, 0.5, −0.5)", "conduction_bottom_at": "near k = (−0.16, 0.45, 0.41)", "least_direct_gap_eV": 4.2, "least_direct_gap_at": "zone-boundary point k = (0, 0.5, −0.5)", "band_gap_with_spin_orbit_eV": 4.19}, "structure": {"cell": {"a": 6.669, "b": 6.678, "c": 7.33, "alpha": 98.42, "beta": 111.73, "gamma": 108.68}, "sites": [["C", "2i", 0.0543, 0.2546, 0.0174], ["C", "2i", 0.0664, 0.2453, 0.8349], ["C", "2i", 0.1531, 0.302, 0.3734], ["C", "2i", 0.251, 0.7614, 0.8685], ["C", "2i", 0.2926, 0.7972, 0.2278], ["H", "2i", 0.1311, 0.7447, 0.5607], ["H", "2i", 0.2149, 0.2645, 0.8026], ["H", "2i", 0.3841, 0.3262, 0.2476], ["H", "2i", 0.4736, 0.8159, 0.2991], ["O", "2i", 0.2948, 0.345, 0.5523], ["O", "2i", 0.4474, 0.772, 0.9038], ["N", "2i", 0.0829, 0.7372, 0.6799], ["N", "2i", 0.1517, 0.7857, 0.3151], ["N", "2i", 0.1736, 0.7724, 0.0213], ["N", "2i", 0.2118, 0.2901, 0.2149]], "relaxed_in": "r²SCAN+rVV10", "starting_structure": "a measured one from the Crystallography Open Database"}, "ground_state": {"method": "r²SCAN+rVV10", "program": "dft", "energy_above_hull_meV_per_atom": 135, "band_gap_eV": 3.32, "magnetic_order": "none"}, "notes_on_the_results": {"notes": ["At their nearest, the two edges' k-points lie 0.26 Å⁻¹ apart.", "Spin–orbit coupling doesn't change the gap in r²SCAN on this structure, and so is taken not to change HSE06's.", "The remaining notes are on the crystal's structure and ground state.", "Learned potentials relaxed some other structures of this formula and put them higher, and DFT didn't calculate them, so one may still be lower."]}, "run_times": {"this_property": ["HSE06 single point with band energies (30 atoms, 3×3×3 k-mesh, bands at 8 k-points): 32 s on 16 vCPUs (Intel Xeon).", "r²SCAN single point, 2 runs (30 atoms): 7 s (48 k-points) and 7 s (150 k-points) on 16 vCPUs.", "r²SCAN single point with band energies, 2 runs (30 atoms, 48 k-points): 9 s (bands at 114 k-points) and 11 s (bands at 23 k-points) on 16 vCPUs (Intel Xeon).", "r²SCAN+SOC single point with band energies (30 atoms, 48 k-points, with a search for the band edges over many further k-points): 27 s on 16 vCPUs (Intel Xeon).", "Together these used 25 vCPU-minutes.", "Of these, the runs added for a study of the band edges with spin–orbit coupling (methods run: r²SCAN, r²SCAN+SOC) used 16 vCPU-minutes.", "A calculation may also rest on runs that weren't added for it."]}}